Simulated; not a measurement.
{"formula": "BaZr(BO3)2", "space_group": "R-3", "property": "point defect", "of": {"defect": "N on O's site"}, "method": {"name": "HSE06 supercell at one k-point, with the atoms held where r²SCAN left them after a search in PBEsol, and corrected for its size", "program": "VASP 6.6.1, with our DFT code for the band gap and the permittivities, and pydefect 0.10.1 for the correction"}, "notes": ["Charges from +1 to −1 were calculated, in a supercell of 60 atoms whose images lie 9.7 Å apart. There, at one mean-value k-point, away from Γ, VASP relaxed eleven defect structures with PBEsol, and then, with r²SCAN, the best at each charge that the defect held. A relaxation stops, often at its first step in the second functional, once it is predicted to gain under 4 meV more in the first or 8 meV in the second, and that gain is counted. One that runs out of steps may have up to 50 meV left. The size correction (after Kumagai and Oba) uses a static permittivity of 13.1 to 14.2 by axis.", "Each charge's spin was chosen at a k-point that splits degenerate levels, and in PBEsol unless another came close there, so a higher one may be the true one. Only the nearest neighbours are listed, so longer bonds may be left out.", "The remaining notes are on the crystal's structure and ground state.", "The gap in r²SCAN is typically 20 to 30% too narrow, by our tests."], "caution": "Some of these results are doubtful; see the notes after them.", "structure": {"cell": {"a": 5.182, "c": 16.957}, "sites": [["Ba", "3a", 0, 0, 0], ["Zr", "3b", 0, 0, 0.5], ["B", "6c", 0, 0, 0.2384], ["O", "18f", 0.0345, 0.4619, 0.9066]], "relaxed_in": "r²SCAN", "starting_structure": "a calculated one from the Alexandria database"}, "values": {"host_band_gap_eV": 6.05, "stable_charges": [1, 0, -1], "transition_levels": [{"charges": "+1/0", "above_valence_band_eV": 1.15, "below_conduction_band_eV": 4.91}, {"charges": "0/-1", "above_valence_band_eV": 2.43, "below_conduction_band_eV": 3.62}]}, "ground_state": {"method": "r²SCAN", "program": "our DFT code", "energy_above_hull_meV_per_atom": 0, "magnetic_order": "none"}, "notes_on_the_results": {"notes": ["VASP then ran HSE06 on three of the defect's structures and on the perfect cell, with the atoms held. Those are the states that were stable in r²SCAN or might become so, and the hybrid hasn't tested any other charge. The valence-band top is the perfect cell's highest level, moved by r²SCAN's step from its k-point to the true top, and the gap of 6.1 eV is HSE06's by our DFT code.", "As the Fermi level rises through the gap, the defect's charge goes from +1 to 0, then −1. (+1/0) lies 1.15 eV above the valence-band top and 4.91 eV below the conduction-band bottom. (0/−1) lies 2.43 eV above the valence-band top and 3.62 eV below the conduction-band bottom.", "Counting from the valence-band top, the study from r²SCAN's energies, in the same gap, has (+1/0) at 1.16 eV; (0/−1) at 2.45 eV.", "At a charge of −1, it has 1 B at 1.40 Å and 1 Zr at 1.99 Å, where O had 1 B at 1.37 Å and 1 Zr at 2.09 Å. At a charge of 0, with one unpaired electron and 78% of the atoms' spin on one N, it has 1 B at 1.42 Å and 1 Zr at 2.18 Å, where O had 1 B at 1.37 Å and 1 Zr at 2.09 Å. At a charge of +1, with two unpaired electrons and 76% of the atoms' spin on one N, it has 1 B at 1.49 Å and 1 Zr at 2.30 Å, where O had 1 B at 1.37 Å and 1 Zr at 2.09 Å.", "HSE06 often makes so wide a gap too narrow, by a few tenths of an eV or, in the widest, by over 2 eV, so levels may lie further from one edge or both than is given, and one just inside the true gap may be missed.", "Another form of this crystal is 1 meV per atom lower, so this one may be unstable to a distortion that this supercell can't hold."], "on_the_method": {"known_error": "Only two deep acceptors' levels were checked, which were 0.06 and 0.13 eV deeper than measured."}}, "run_times": {"this_property": ["Our DFT code, r²SCAN single point (10 atoms, 81 k-points): 5 s on 4 vCPUs (Intel Xeon).", "Our DFT code, HSE06 single point with band energies (10 atoms, 50 k-points, bands at 1 k-point): 13 s on 16 vCPUs (Intel Xeon).", "Our DFT code, r²SCAN single point with band energies (10 atoms, 196 k-points, bands at 4 k-points): 8 s on 4 vCPUs (Intel Xeon).", "Our DFT code, r²SCAN DFPT Γ-point phonons, permittivity and Born charges with their ground state (10 atoms, 81 k-points, further k-points of its own for the field's response): 11 s on 16 vCPUs (AMD EPYC).", "pydefect, finite-size charge corrections, 12 runs: 1 to 4 s each on 4 vCPUs, summing to 30 s.", "Its runs, timed or not, include those on the perfect crystal, and the semilocal search for the defect's structures."]}}